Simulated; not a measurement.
{"reaction": "GeHI3 → GeI3 + H", "what": "Loss of H from triiodogermane as a radical, in the gas", "about": "Each species is calculated as one uncharged molecule in vacuum, in its lowest form found, whatever its form in a real solid, liquid or vapour. Molecules are chosen to fill series, and some have never been made.", "series": ["Loss of H from MHI3 as a radical, in the gas", "Loss of H from GeHZ3 as a radical, in the gas", "Loss of H from GeHₙI₄₋ₙ as a radical, in the gas"], "method": {"program": "The DFT code, in Gaussian basis sets, with all electrons and scalar relativity (X2C).", "structures": "Shapes, conformers and spins were searched with the learned potential OrbMol-v2. The lowest few of each spin were then relaxed in PBE0-D3(BJ), which also gave the harmonic vibrations. That used x2c-TZVPPall on C and H, and the energies' basis on other atoms.", "energies": "Single points on those structures, each with a search for lower electronic states, in x2c-TZVPPall (quadruple zeta from K on) with added diffuse functions, and with no counterpoise correction. Open shells are unrestricted, and so is a singlet where that lowers it. Each species has the spin that is lowest in ωB97M-V, which is the main method. ωB97M(2) is a double hybrid.", "CCSD(T)": "On restricted Hartree–Fock orbitals, in x2c-TZVPPall, plus MP2's change on going to x2c-QZVPPall with added diffuse functions. Hf to Hg instead have cc-pwCVTZ-PP and cc-pwCVQZ-PP, with core potentials. The valence is correlated, with any shells just under it, and the rest is frozen. It isn't extrapolated to a complete basis.", "thermal_terms": "An ideal gas at 1 bar, of rigid rotors with PBE0-D3(BJ)'s unscaled harmonic vibrations. The entropy of modes under about 100 cm⁻¹ is damped by Grimme's formula. Only one conformer counts, so entropies and free energies of floppy molecules are rough. All the methods share these terms, and the spin–orbit shift.", "charges_and_bond_orders": "Intrinsic charges and spin populations come from the DFT code's own form of intrinsic atomic orbitals, and bond orders are Wiberg–Mayer indices in similar orbitals.", "spin_orbit_coupling": "Its shift is that of self-consistent two-component PBE0, in a triple-zeta basis with spin–orbit core potentials on heavy atoms. A light degenerate radical has its first-order lowering instead, and a free F, Cl or Br atom has its hydride's shift plus that lowering (an atom's from the DFT code's built-in PBE atom)."}, "check_against_measurements": "On 36 measured main-group bond enthalpies (nearly all to H, halogens or alkyls, and none of them to Ga or In), ωB97M-V is off by a mean of 10 kJ/mol (3.1%), and passes the marks that were set beforehand. Its changes between like molecules are 18% off, and 40 of the 40 clear ones have the right sign. The other methods' mean errors are PBE0-D3(BJ) 4.7% on 39, r²SCAN-D4 5.4% on 39, ωB97M(2) 3.3%, CCSD(T) 3.3% on 38. Cases that the two ωB97M functionals were probably fitted to don't count for those.", "check_of_the_search": "Of 139 random reactions that were searched again, with 2.5 times the effort and other random starts, 0 of 263 species and 2 of 32 saddles came out over 4 kJ/mol lower. The largest fall in a barrier was 41 kJ/mol (13%). The reaction enthalpies moved by a mean of 0.1 kJ/mol (0.04%). That leaves out 1 whose repeat hadn't ended.", "products_less_reactants": {"enthalpy_at_298_K_kJ_per_mol": {"ωB97M-V": 291.7, "PBE0-D3(BJ)": 276.5, "r²SCAN-D4": 274.1, "ωB97M(2)": 299.1, "CCSD(T)": 299.7}, "agreement": "The 5 values agree on its sign. They span 26 kJ/mol, or 9% of ωB97M-V's.", "its_parts_kJ_per_mol": {"ωB97M-V electronic energy": 310.8, "spin–orbit shift": -3.7, "PBE0-D3(BJ) zero-point energy": -21.3, "heating to 298 K": 5.9}, "PBE0-D3(BJ)_entropy_at_298_K_J_per_mol_K": 121, "ωB97M-V_Gibbs_energy_at_1_bar_kJ_per_mol": {"298 K": 256, "500 K": 231, "700 K": 206}, "D3(BJ)_dispersion's_part_of_PBE0's_value_kJ_per_mol": 2.2}, "the_broken_bond_in_PBE0-D3(BJ)": {"ligand": "H", "distances_Å": {"Ge–H": 1.524}, "bond_order": 0.88, "relaxed_force_constant_N_per_m": 271, "ligand's_intrinsic_charge_e": -0.05, "ligand's_Bader_charge_e": -0.27, "electronic_energy_to_part_the_unrelaxed_fragments_kJ_per_mol": 296, "their_relaxation_afterwards_kJ_per_mol": {"the rest": -2, "the ligand": 0}}, "ceilings_on_the_rate": {"method": "A rough ceiling, as no path was searched: the equilibrium constant, times the rate at which the two products would rejoin if every collision of hard spheres 5 Å across did so, and at most kT/h. A barrier to rejoining, a change of spin or the need to line up makes the real rate lower, perhaps by powers of ten. It's the forward rate alone, in the high-pressure limit, so a small molecule at a reactor's pressure can be far slower, and a surface far faster. The rates aren't checked against measurements, and an error of 10 kJ/mol changes one 8-fold at 300 °C. The methods share their entropies, whose error can be tenfold too, and isn't in the spread.", "200 °C": {"log10_of_the_rate_per_s": {"ωB97M-V": -15.3, "PBE0-D3(BJ)": -13.6, "r²SCAN-D4": -13.4, "ωB97M(2)": -16.1, "CCSD(T)": -16.2}, "spread_across_methods_in_powers_of_ten": 2.8, "in_ωB97M-V": {"set_by": "the products' parting", "ΔH_kJ_per_mol": 294, "log10_of_the_prefactor_of_exp(−ΔH/RT)_per_s": 17.1}}, "300 °C": {"log10_of_the_rate_per_s": {"ωB97M-V": -9.7, "PBE0-D3(BJ)": -8.3, "r²SCAN-D4": -8.1, "ωB97M(2)": -10.4, "CCSD(T)": -10.4}, "spread_across_methods_in_powers_of_ten": 2.3, "in_ωB97M-V": {"set_by": "the products' parting", "ΔH_kJ_per_mol": 294, "log10_of_the_prefactor_of_exp(−ΔH/RT)_per_s": 17.1}}, "400 °C": {"log10_of_the_rate_per_s": {"ωB97M-V": -5.7, "PBE0-D3(BJ)": -4.6, "r²SCAN-D4": -4.4, "ωB97M(2)": -6.3, "CCSD(T)": -6.4}, "spread_across_methods_in_powers_of_ten": 2.0, "in_ωB97M-V": {"set_by": "the products' parting", "ΔH_kJ_per_mol": 295, "log10_of_the_prefactor_of_exp(−ΔH/RT)_per_s": 17.1}}}, "species": [{"species": "GeHI3", "name": "triiodogermane", "formula": "HGeI3", "spin": "singlet", "starts_relaxed": {"by the learned potential": 16, "by DFT, until clearly higher": 3}, "in_PBE0-D3(BJ)": {"bonds_to_the_centre": [{"ligand": "H", "count": 1, "distances_Å": {"Ge–H": 1.524}, "bond_order": 0.88, "relaxed_force_constant_N_per_m": 271, "ligand's_intrinsic_charge_e": -0.05}, {"ligand": "I", "count": 3, "distances_Å": {"Ge–I": 2.501}, "bond_order": 0.96, "relaxed_force_constant_N_per_m": 170, "ligand's_intrinsic_charge_e": -0.11}], "angles_degrees": {"H–Ge–I": [109], "I–Ge–I": [110]}, "centre's_charge_e": {"intrinsic": 0.39, "Bader": 1.16}, "dipole_moment_D": 0.72, "highest_filled_level_eV": -7.7, "orbital_gap_eV": 4.87, "zero_point_energy_kJ_per_mol": 26.6, "entropy_at_298_K_J_per_mol_K": 382, "strongest_harmonic_infrared_bands_[cm⁻¹,km/mol]": [[208, 2], [268, 88], [660, 196], [2152, 38]], "atoms_Å": "Ge 0.000 0.000 0.000; H 0.362 -1.478 0.085; I 0.110 0.729 -2.390; I 1.628 1.316 1.370; I -2.317 0.322 0.885"}}, {"species": "GeI3", "name": "germanium triiodide", "formula": "GeI3", "spin": "doublet", "⟨S²⟩_in_ωB97M-V": 0.76, "starts_relaxed": {"by the learned potential": 16, "by DFT, until clearly higher": 3}, "in_PBE0-D3(BJ)": {"bonds_to_the_centre": [{"ligand": "I", "count": 3, "distances_Å": {"Ge–I": 2.536}, "bond_order": 1.02, "relaxed_force_constant_N_per_m": 142, "ligand's_intrinsic_charge_e": -0.09}], "angles_degrees": {"I–Ge–I": [110]}, "centre's_charge_e": {"intrinsic": 0.27, "Bader": 0.84}, "centre's_intrinsic_spin_population": 0.46, "dipole_moment_D": 0.52, "highest_filled_level_eV": -6.84, "orbital_gap_eV": 2.23, "zero_point_energy_kJ_per_mol": 5.3, "entropy_at_298_K_J_per_mol_K": 388, "strongest_harmonic_infrared_bands_[cm⁻¹,km/mol]": [[186, 1], [251, 89]], "atoms_Å": "Ge 0.000 0.000 0.000; I 2.070 1.246 0.770; I -1.259 1.374 -1.720; I 0.647 -2.244 -0.986"}}, {"species": "H", "name": "hydrogen atom", "formula": "H", "smiles": "[H]", "spin": "doublet", "⟨S²⟩_in_ωB97M-V": 0.75}], "run_times": ["search over shapes, conformers and spins, with the learned potential OrbMol-v2, 2 runs (4 to 5 atoms): 13 to 15 s each on 4 vCPUs (AMD EPYC).", "PBE0-D3(BJ) relaxations and vibrations, in the DFT code, 3 runs (1 to 5 atoms): 4 to 963 s each on 4 vCPUs (AMD EPYC, Intel Xeon).", "single points in four functionals, with PBE0's charges and bond orders, in the DFT code, 3 runs (1 to 5 atoms): 7 to 148 s each on 4 vCPUs (AMD EPYC, Intel Xeon).", "PBE0 single points without and with spin–orbit coupling, in the DFT code, 3 runs (1 to 5 atoms): 3 to 52 s each on 4 vCPUs (AMD EPYC).", "CCSD(T) in a triple-zeta basis, and MP2 in a quadruple-zeta one, in the DFT code, 2 runs (4 to 5 atoms): 49 to 218 s each on 16 vCPUs (AMD EPYC).", "CCSD(T) in a triple-zeta basis, and MP2 in a quadruple-zeta one, in the DFT code (1 atoms): 2 s on 4 vCPUs (AMD EPYC).", "PBE0-D3(BJ) single points of the two unrelaxed fragments, in the DFT code (4 atoms): 30 s on 4 vCPUs (AMD EPYC)."]}